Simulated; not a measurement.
{"formula": "GdZnGa", "space_group": "P6_3/mmc", "property": "orbital make-up of the electronic states", "method": {"name": "r²SCAN, with Löwdin's projections of the states", "program": "our DFT code", "known_error": "In our tests on 61 crystals, our DFT code and VASP agreed within 0.05 eV on a centre and 1 point on a share nine times in ten, but another choice of orbitals often changes a share by 10 to 60% of itself, and typically moves a centre by 0.1 eV, or by 0.3 for an early metal's d and 0.7 for a metal's p."}, "notes": ["Our DFT code projects the states on free atoms' orbitals, made orthogonal by Löwdin's method, and our own script averages over energy, so counts and shares are approximate.", "A shell's centre is the mean energy of the middle 80% of its filled states, over all its element's atoms, and its marks are the means around their 10% and 90% points. Its count includes its share of the bonds, so a formally empty shell has one too.", "In our tests against measurement (in arXiv:1505.05245 and arXiv:2007.11150), r²SCAN put the d states of Zn and Cd 1.6 to 3.2 eV too high.", "r²SCAN puts Gd's filled 4f states about 3 eV too high, and its empty ones too low.", "Energies are from the Fermi level, and states are counted down to −12 eV, or −17 for Gd 5d, Zn 3d, Ga 4s and Ga 4p. A shell may have gaps between its marks, so its centre is a mean and needn't be a level. Weight in a distant band can pull a mark far out, and the centre too.", "Densities of states are of both spins, and are converged to about 5%, except beside narrow peaks and in dips. Those at the Fermi level are averaged over about 0.1 eV, so beside a steep edge they take in its tail.", "The rest of the states lies in shells that aren't named, such as most elements' outer s, or in no orbital, as between the atoms. Most metals' empty p shells aren't projected on, so their neighbours' counts and shares take in part of that weight.", "The d shell of Gd is wide enough to take in part of the neighbours' states, so its weight in the filled states and at the Fermi level can be too high.", "These states are calculated without spin–orbit coupling, which would split Gd 4f.", "The remaining notes are on the crystal's structure and ground state.", "A real form can lie above another if it is made at high pressure or temperature. DFT can also misrank two forms, as r²SCAN puts rutile above anatase, and hcp Co above bcc.", "r²SCAN can choose the wrong magnetic order in a metal."], "caution": "The crystal's structure or ground state is in some doubt; see the notes after the results.", "structure": {"cell": {"a": 4.406, "c": 7.296}, "sites": [["Gd", "2a", 0, 0, 0], ["Zn", "2c", "1/3", "2/3", 0.25], ["Ga", "2d", "1/3", "2/3", 0.75]], "relaxed_in": "r²SCAN", "starting_structure": "a calculated one from the Materials Project"}, "values": {"filled_shells": {"Gd 5d": {"electrons_per_atom": 2.4, "centre_eV": -2.23, "lower_mark_eV": -6.6, "upper_mark_eV": -0.3}, "Gd 4f": {"electrons_per_atom": 7.0, "centre_eV": -5.33, "lower_mark_eV": -5.4, "upper_mark_eV": -5.3}, "Zn 3d": {"electrons_per_atom": 9.9, "centre_eV": -7.42, "lower_mark_eV": -7.7, "upper_mark_eV": -7.1}, "Ga 4s": {"electrons_per_atom": 1.3, "centre_eV": -6.53, "lower_mark_eV": -8.3, "upper_mark_eV": -3.1}, "Ga 4p": {"electrons_per_atom": 2.8, "centre_eV": -2.06, "lower_mark_eV": -5.5, "upper_mark_eV": -0.5}}, "states_at_the_fermi_level_per_eV_per_atom": 0.52, "mean_states_per_eV_per_atom_in_ranges_from_the_fermi_level": {"−1.5 to 0 eV": 0.6, "−0.3 to 0 eV": 0.44, "0 to 0.3 eV": 0.39, "0 to 1.5 eV": 0.44}, "shares_at_the_fermi_level_percent": {"Gd 5d": 56, "Ga 4p": 31, "Gd 4f": 2, "Zn 3d": 1, "the rest": 8}, "states_at_the_fermi_level_per_eV_per_atom_of_its_element": {"Gd 5d": 0.87, "Gd 4f": 0.036, "Zn 3d": 0.018, "Ga 4s": 0.007, "Ga 4p": 0.49}}, "ground_state": {"method": "r²SCAN", "program": "our DFT code", "energy_above_hull_meV_per_atom": 19, "magnetic_order": "ferromagnetic"}, "notes_on_the_results": {"notes": ["Within 1.5 eV of the Fermi level the density of states, per eV and atom and averaged over about 0.1 eV, is highest (0.91) at the upper end of that range. Within 1.5 eV of the Fermi level it is lowest (0.30) at +0.35 eV.", "The remaining notes are on the crystal's structure and ground state.", "The crystal lies 19 meV per atom above another structure of this formula, one built by analogy with a form of ErZnGa, in space group P6_3mc."]}, "run_times": {"this_property": ["Our DFT code, r²SCAN single point with density of states (6 atoms, 405 k-points, 2,601-point k-mesh for the density of states, spin-polarised): 18 s on 16 vCPUs (AMD EPYC)."]}}